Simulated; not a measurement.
{"formula": "BaAgZnSb2", "space_group": "I-4m2", "property": "relaxed structure and formation energy", "method": {"name": "r²SCAN+rVV10", "program": "dft"}, "notes": ["A learned potential took the relaxation's first steps, and DFT finished it. No distortion of lower symmetry was looked for, except any that an order of spins or orbitals brings, so the crystal may be unstable against one.", "The values with spin–orbit coupling rest on a further run, with no atom moved. All the others leave it out.", "The hull is built from a list of measured and predicted phases of these elements, in the same method. Most of those were relaxed by a learned potential and then loosely by DFT, which in a few left the potential's cell as it was.", "In our tests the cohesive energies of 22 transition metals missed by 0.4 eV per atom on average, and a compound carries its elements' errors in proportion.", "The states at the Fermi level are averaged over about 0.1 eV.", "The formation energy is relative to bcc Ba, fcc Ag, hcp Zn and rhombohedral Sb.", "Our list of phases has no other structure of this formula, so none was compared."], "structure": {"cell": {"a": 4.533, "c": 13.166}, "sites": [["Ba", "2a", 0, 0, 0], ["Ag", "2c", 0, 0.5, 0.25], ["Zn", "2d", 0, 0.5, 0.75], ["Sb", "4e", 0, 0, 0.3726]], "relaxed_in": "r²SCAN+rVV10", "before_relaxation": {"source": "a calculated one from the Alexandria database", "space_group": "I-4m2", "cell": {"a": 4.599, "c": 13.28}, "sites": [["Ba", "2a", 0, 0, 0], ["Ag", "2c", 0, 0.5, 0.25], ["Zn", "2d", 0, 0.5, 0.75], ["Sb", "4e", 0, 0, 0.3742]]}}, "values": {"formation_energy_eV_per_atom": -0.539, "energy_above_hull_meV_per_atom": 86, "cohesive_energy_eV_per_atom": 3.07, "band_gap_eV": 0.0, "states_at_fermi_level_per_eV_per_atom": 0.34, "unenhanced_sommerfeld_coefficient_mJ_per_K2_per_mol_of_atoms": 0.81, "density_g_per_cm3": 6.8, "volume_Å3_per_atom": 27.06, "magnetic_order": "none", "formation_energy_with_spin_orbit_eV_per_atom": -0.543, "band_gap_with_spin_orbit_eV": 0.0, "states_at_fermi_level_with_spin_orbit_per_eV_per_atom": 0.33, "dimensions_of_bonding": 3, "is_polar": false, "nearest_neighbours_Å": {"Ag–Sb": 2.78, "Zn–Sb": 2.78, "Ba–Sb": 3.62}, "neighbours": {"Ba": "8 Sb at 3.62 Å, 4 Ag at 4.00 Å and 4 Zn at 4.00 Å", "Ag": "4 Sb at 2.78 Å, 4 Zn at 3.21 Å and 4 Ba at 4.00 Å", "Zn": "4 Sb at 2.78 Å, 4 Ag at 3.21 Å and 4 Ba at 4.00 Å", "Sb": "2 Ag at 2.78 Å, 2 Zn at 2.78 Å, 1 Sb at 3.36 Å and 4 Ba at 3.62 Å"}, "lowest_mixture_of_other_formulas": [{"formula": "BaAg2Sb2", "space_group": "C2/m", "share_of_atoms": 0.5, "formation_energy_eV_per_atom": -0.583, "structure_is_from": "our own calculations"}, {"formula": "BaZn2Sb2", "space_group": "Pnma", "share_of_atoms": 0.5, "formation_energy_eV_per_atom": -0.667, "structure_is_from": "the Materials Project"}], "energy_above_that_mixture_meV_per_atom": 86}, "notes_on_the_results": {"notes": ["No lower state came from starting with parallel spins."], "on_the_method": {"known_error": "On compounds with a large volume per atom in our tests, it missed measured formation enthalpies by 0.06 eV per atom and volumes by 1.7% on average. Its competing phases and elements may have used any of our builds. Put on one zero, their energies agreed within 0.13 meV per atom in nine of ten, but about one magnetic run in fifty ended in another state."}}, "run_times": {"relaxation_and_ground_state": ["The learned potential PET-MAD, first guess at the structure, which DFT may not use (5 atoms): 12 s on 4 vCPUs (Intel Xeon).", "r²SCAN+rVV10 single point, 5 runs (5 atoms): from 11 s (75 k-points, spin-polarised) to 25 s (800 k-points) on 4 vCPUs (Intel Xeon), summing to 82 s.", "r²SCAN+rVV10 relaxation (5 atoms, 256 k-points, 6 steps): 27 s on 4 vCPUs (Intel Xeon).", "r²SCAN+rVV10 relaxation (5 atoms, 800 k-points, 6 steps): 20 s on 16 vCPUs (Intel Xeon).", "r²SCAN+rVV10 single point with band energies (5 atoms, 400 k-points, bands at 153 k-points): 28 s on 4 vCPUs (Intel Xeon).", "r²SCAN+rVV10 single point with density of states (5 atoms, 147 k-points, 1,176-point k-mesh for the density of states): 16 s on 4 vCPUs (Intel Xeon).", "r²SCAN+rVV10+SOC single point with density of states (5 atoms, 147 k-points, 1,176-point k-mesh for the density of states): 24 s on 16 vCPUs (Intel Xeon).", "Together these used 23 vCPU-minutes."]}}